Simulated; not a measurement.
{"formula": "SrMgAgAu", "space_group": "R3m", "property": "optical response and colour of a metal", "method": {"name": "r²SCAN", "program": "dft", "known_error": "In our tests on 21 metals, its reflectance near 633 nm missed the measured one by 4 percentage points in the median, but by 19 to 28 in copper, TiN and AuAl₂, and in an earlier test by 38 in VN."}, "notes": ["The spectrum is that of independent particles, without local fields or spin–orbit coupling. The free electrons' damping isn't calculated, but taken as 0.1 eV. The transitions between bands are smeared by 0.1 eV, and their lifetimes, which would smooth peaks and dips, are left out.", "A reflectance is a flat surface's at normal incidence, and the colour is that of its mirror reflection in daylight. They and ε are means over polarisations. The film is free-standing and has that mean ε, and the sunlight is AM1.5G. The sphere is far smaller than the wavelength, and a value for a range is a mean over photon energy.", "r²SCAN puts the filled d bands of Ag and Au too high, so any transitions from them begin too low, in a true metal by some tenths of an eV.", "The lowest plasmon is taken as the first energy at which ε₁ rises through zero with an ε₂ under 2, or under 5 if that zero is sharp. The strongest peak of energy loss can lie far higher. Over 8 eV ε₁ often grazes zero, so the plasmon can be many eV wide, and another zero could have counted. Its energy hasn't been tested against measurement."], "structure": {"cell": {"a": 4.709, "c": 15.874}, "sites": [["Sr", "3a", 0, 0, 0], ["Mg", "3a", 0, 0, 0.4939], ["Ag", "3a", 0, 0, 0.2029], ["Au", "3a", 0, 0, 0.7977]], "relaxed_in": "r²SCAN", "starting_structure": "a calculated one from the Alexandria database"}, "values": {"unscreened_plasma_energy_of_free_electrons_eV": 5.65, "least_unscreened_plasma_energy_over_polarisations_eV": 4.0, "polarisation_of_plasmon_and_onset": "across c", "lowest_plasmon_eV": 8.02, "interband_onset_eV": null, "reflectance_percent": {"450 nm": 63, "550 nm": 69, "633 nm": 69, "650 nm": 69}, "permittivity_at_633_nm": {"ε1": -11, "ε2": 8.8}, "interband_ε2": {"0.5 eV": 51, "0.75 eV": 34, "1 eV": 23, "1.25 eV": 17, "1.5 eV": 10, "2 eV": 8.0, "3 eV": 3.5, "5 eV": 3.4}, "plasmonic_quality_−ε1/ε2_at_633_nm": 1.2, "colour_CIELAB": {"L*": 86, "a*": -2, "b*": 5, "C*": 5}, "sunlight_absorbed_by_an_opaque_piece_percent": 28, "daylight_through_a_10_nm_film_percent": 46, "width_of_hyperbolic_range_eV": 0.0, "absorption_of_a_small_sphere_in_water_um2_per_um3": {"400 to 700 nm": 37, "700 to 1350 nm": 5.6}, "mean_interband_ε2_from_800_to_2500_nm": 26}, "ground_state": {"method": "r²SCAN", "program": "dft", "energy_above_hull_meV_per_atom": 38, "magnetic_order": "none"}, "notes_on_the_results": {"notes": ["The free electrons' plasma energy is 5.65 eV (6.3 across c and 4.0 along c). The plasmon is given for light polarised across c, where the crystal conducts best. That polarisation's ε₁ first rises through zero at 4.18 eV, but with an ε₂ of 2.6 that is too damped to count as a plasmon. With such a loss a zero counts only if its width is under a fifth of its energy, and this one's width is 1.95 eV. The lowest zero that is sharp, or has little loss, is the plasmon at 8.02 eV.", "Up to 8 eV, the mean ε₂ of the transitions between bands has local peaks of 4.1 at 3.2 eV and 3.9 at 5.4 eV. For light polarised across c, the ε₂ of the transitions between bands is already over 1 at 0.3 eV, the lowest energy that is looked at, so no onset is given. A clear window, in which it stays under 1 just above the plasmon, is looked for only where the plasmon lies under 5 eV.", "At 633 nm, by axis, ε is −15 + 8.5i across c and −2.8 + 9.3i along c. Depending on the polarisation, it reflects 79% across c and 48% along c, a contrast of 31 points.", "Between 0.5 and 5 eV, a small sphere of it in water absorbs with its most prominent peak at 3.15 eV, where its cross-section for each volume is 119 μm² per μm³ and ε is −3.4 + 2.1i for the polarisation that absorbs most. The sphere's plasmon needs ε₁ near −3.5 and a small ε₂.", "From 4.44 eV to 5.04 eV, ε₁ is negative for one polarisation and positive for another, and that is the widest of several such stretches. But to count as hyperbolic it has to be larger in size than ε₂ in both, and no such range is 0.05 eV wide. Within that stretch it comes nearest at 4.72 eV, where ε is −0.24 + 3.3i across c and 0.54 + 3.5i along c."]}, "run_times": {"this_property": ["r²SCAN single point with independent-particle optics (4 atoms, 675 k-points, 64 bands, k·p interpolation between the k-points): 55 s on 4 vCPUs (Intel Xeon)."]}}